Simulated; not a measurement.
{"formula": "Mg30CoTiO32", "space_group": "P4/mmm", "property": "magnetic ground state among collinear orders", "method": {"name": "r²SCAN+U (U = 2.3 eV on Co and 1.4 eV on Ti)", "program": "dft", "known_error": "On oxides and halides with a U in our tests, it told rightly whether a magnet has a net moment or is an antiferromagnet in 158 of 184, missed measured ordered moments by 0.3 μB on average, and gave an order to 10 of 11 that really have none. Its competing phases and elements may have used any of our builds. Put on one zero, their energies agreed within 0.13 meV per atom in nine of ten, but about one magnetic run in fifty ended in another state."}, "notes": ["The moments are spins alone, and a site's is that within a sphere whose radius is about 0.4 of its atom's shortest bond.", "In our tests on oxides, the gap in r²SCAN with a U missed measured ones by 0.5 eV on average, and was about as often too wide as too narrow."], "caution": "Some of these results are doubtful; see the notes after them.", "values": {"magnetic_order": "ferromagnetic", "kind_of_order_is_decided_in_this_method": false, "net_moment_μB_per_formula_unit": 3.0, "magnetisation_T": 0.058, "site_moments_μB": {"Co": 1.84, "Ti": 0.69}, "list_of_orders": [{"order": "spins opposed in half of the Co–Ti pairs at 4.21 Å and half of the Co–Co pairs at 8.43 Å", "energy_meV_per_magnetic_atom": -0.4}, {"order": "spins opposed in half of the Co–Ti pairs at 4.21 Å and all of the Co–Co pairs at 8.43 Å", "energy_meV_per_magnetic_atom": -0.4}, {"order": "spins opposed in half of the Co–Ti pairs at 4.21 Å and none of the Co–Co pairs at 8.43 Å", "energy_meV_per_magnetic_atom": -0.4}, {"order": "spins opposed in all of the Co–Ti pairs at 4.21 Å and all of the Co–Co pairs at 8.43 Å", "energy_meV_per_magnetic_atom": -0.1}, {"order": "Co opposed to Ti (spins opposed in all of the Co–Ti pairs at 4.21 Å and none of the Co–Co pairs at 8.43 Å)", "energy_meV_per_magnetic_atom": -0.1}, {"order": "parallel spins", "energy_meV_per_magnetic_atom": 0}]}, "structure": {"cell": {"a": 8.435, "c": 8.42}, "sites": [["Mg", "1a", 0, 0, 0], ["Mg", "1b", 0, 0, 0.5], ["Mg", "2e", 0, 0.5, 0.5], ["Mg", "2f", 0, 0.5, 0], ["Mg", "4j", 0.2519, 0.2519, 0], ["Mg", "4k", 0.2485, 0.2485, 0.5], ["Mg", "8s", 0.2499, 0, 0.2489], ["Mg", "8t", 0.2483, 0.5, 0.2448], ["Co", "1c", 0.5, 0.5, 0], ["Ti", "1d", 0.5, 0.5, 0.5], ["O", "2g", 0, 0, 0.2509], ["O", "2h", 0.5, 0.5, 0.2666], ["O", "4i", 0, 0.5, 0.2522], ["O", "4l", 0.2487, 0, 0], ["O", "4m", 0.2499, 0, 0.5], ["O", "4n", 0.239, 0.5, 0], ["O", "4o", 0.2491, 0.5, 0.5], ["O", "8r", 0.2508, 0.2508, 0.2504]], "relaxed_in": "r²SCAN+U (U = 2.3 eV on Co and 1.4 eV on Ti)", "starting_structure": "a calculated one from the Materials Project"}, "ground_state": {"method": "r²SCAN+U", "program": "dft", "energy_above_hull_meV_per_atom": 40}, "notes_on_the_results": {"notes": ["By their coarse meshes of k-points, the list's energies can be several meV off.", "The lowest orders that were compared lie within 1 meV per magnetic atom of each other, so in this method the crystal would order only below about 10 K, if at all, unless other pairs of spins couple more strongly.", "The lowest calculated mixture of competing phases rests on the fitted energy of Co, with which that metal's compounds are usually off by 0.1 eV for each of its atoms, and seldom by over 0.3. Alloys and other metal-rich compounds of Co are left out in r²SCAN+U, and one of them might lower the mixture.", "The magnetic order is undecided, since the lowest states are too close to rank with confidence. One of them has opposed spins and no net moment, and the values are for another. The pairs that O bridges at over 140° are Co–O–Ti at 4.21 Å (180°).", "No state is clearly lower than this one, of those found from ten collinear starts. The list's distances and energies, per Co or Ti atom, are from rougher runs with fewer k-points, on the structure relaxed from parallel spins. With the full k-points, and relaxed only where that promised a gain, the best other state lies 0.4 meV per Co or Ti atom lower. That is so slight that parallel spins are shown by convention. The gap depends on the order: in r²SCAN+U and on the same k-points, another state, with opposed spins and no net moment, has a gap that is 0.05 eV wider. The list leaves out further states, from −0.1 up.", "The electrons with a U may settle in several states, and this is the lowest that a search found in this cell."]}}